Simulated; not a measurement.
{"formula": "CH5SeSBr3", "space_group": "P1", "property": "orbital make-up of the electronic states", "method": {"name": "r²SCAN+rVV10, with Löwdin's projections of the states", "program": "our DFT code", "known_error": "In our tests on 61 crystals, our DFT code and VASP agreed within 0.05 eV on a centre and 1 point on a share nine times in ten, but another choice of orbitals often changes a share by 10 to 60% of itself, and typically moves a centre by 0.1 eV, or by 0.3 for an early metal's d and 0.7 for a metal's p."}, "notes": ["Our DFT code projects the states on free atoms' orbitals, made orthogonal by Löwdin's method, and our own script averages over energy, so counts and shares are approximate.", "A shell's centre is the mean energy of the middle 80% of its filled states, over all its element's atoms, and its marks are the means around their 10% and 90% points. Its count includes its share of the bonds, so a formally empty shell has one too.", "Energies are from the valence-band top, and states are counted down to −12 eV, or −17 for C 2p, Se 4p, S 3p and Br 4p. A shell may have gaps between its marks, so its centre is a mean and needn't be a level. Weight in a distant band can pull a mark far out, and the centre too.", "The shares of the highest filled and the lowest empty state are means over any states that are degenerate with them. Those within 0.3 eV can differ, since a flatter band nearby can outweigh that state.", "The rest of the states lies in shells that aren't named, such as most elements' outer s, or in no orbital, as between the atoms.", "These states are calculated without spin–orbit coupling, which would split Br 4p and Se 4p."], "caution": "The crystal's structure or ground state is in some doubt; see the notes after the results.", "values": {"filled_shells": {"C 2p": {"electrons_per_atom": 3.4, "centre_eV": null, "lower_mark_eV": null, "upper_mark_eV": -4.4}, "H 1s": {"electrons_per_atom": 0.6, "centre_eV": -6.18, "lower_mark_eV": -7.8, "upper_mark_eV": -4.3}, "Se 4p": {"electrons_per_atom": 3.8, "centre_eV": -3.3, "lower_mark_eV": null, "upper_mark_eV": -0.4}, "S 3p": {"electrons_per_atom": 3.9, "centre_eV": null, "lower_mark_eV": null, "upper_mark_eV": -3.0}, "Br 4p": {"electrons_per_atom": 5.3, "centre_eV": -2.47, "lower_mark_eV": -5.0, "upper_mark_eV": -1.4}}, "shares_within_0.3_eV_of_the_valence_band_top_percent": {"Se 4p": 58, "Br 4p": 37, "S 3p": 1, "the rest": 3}, "shares_within_0.3_eV_of_the_conduction_band_bottom_percent": {"Se 4p": 54, "Br 4p": 37, "the rest": 9}, "shares_of_the_highest_filled_state_percent": {"Se 4p": 57, "Br 4p": 39, "the rest": 4}, "shares_of_the_lowest_empty_state_percent": {"Se 4p": 54, "Br 4p": 36, "the rest": 10}}, "structure": {"cell": {"a": 5.115, "b": 8.326, "c": 9.109, "alpha": 88.08, "beta": 89.08, "gamma": 89.94}, "sites": [["C", "1a", 0, 0, 0], ["C", "1a", -0.0092, 0.5841, 0.2732], ["H", "1a", -0.0058, 0.5171, 0.1729], ["H", "1a", 0.1665, 0.6564, 0.2822], ["H", "1a", 0.1711, 1.0755, 0.0129], ["H", "1a", 0.1974, 0.025, 0.7563], ["H", "1a", 0.1816, 0.3477, 0.3773], ["H", "1a", 0.7881, 0.3482, 0.3755], ["H", "1a", 0.8092, 0.0263, 0.7576], ["H", "1a", 0.816, 0.658, 0.2808], ["H", "1a", 1.0062, 0.8948, 0.0736], ["H", "1a", 0.8218, 0.0688, 0.0173], ["Se", "1a", 0.5241, 0.4733, 0.8383], ["Se", "1a", 0.464, 0.9546, 0.3698], ["S", "1a", -0.0173, 0.4445, 0.4293], ["S", "1a", 0.0017, 0.9265, 0.8143], ["Br", "1a", 0.0049, 1.0035, 0.4242], ["Br", "1a", 0.5016, 0.7198, -0.0105], ["Br", "1a", 0.4864, 0.2492, 0.2163], ["Br", "1a", 0.5055, 0.21, 0.6775], ["Br", "1a", 0.4818, 0.7149, 0.5375], ["Br", "1a", 0.9775, 0.4199, 0.8917]], "relaxed_in": "r²SCAN+rVV10", "starting_structure": "a calculated one from the Alexandria database"}, "ground_state": {"method": "r²SCAN+rVV10", "program": "our DFT code", "energy_above_hull_meV_per_atom": 24, "magnetic_order": "none"}, "notes_on_the_results": {"notes": ["Part of C 2p lies far down, among the s bands, which pull its lower mark down to −8.3 eV, and can pull its centre too, which comes out at −6.07 eV, so neither is given as a value.", "Part of S 3p lies far down, among the s bands, which pull its lower mark down to −9.0 eV, and can pull its centre too, which comes out at −5.89 eV, so neither is given as a value.", "Part of Se 4p lies far down, among the s bands, which pull its lower mark down to −8.0 eV, so that isn't given as a value.", "The remaining notes are on the crystal's structure and ground state.", "The crystal's relaxation moved far from the starting structure.", "In r²SCAN+rVV10, a gap as narrow as this crystal's is often half the real one, or less."]}, "run_times": {"this_property": ["Our DFT code, r²SCAN+rVV10 single point with density of states (22 atoms, 96 k-points, 462-point k-mesh for the density of states): 1.9 min on 16 vCPUs (Intel Xeon)."]}}